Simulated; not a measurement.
{"formula": "LiNbCl6", "space_group": "R-3", "property": "point defect", "of": {"defect": "Nb on Li's site"}, "method": {"name": "r²SCAN+rVV10 supercell at one k-point, searched from several starting structures in PBEsol, relaxed in VASP, given its energies by single points in our DFT code, corrected for its size, and set against HSE06's band edges", "program": "VASP 6.6.1 for the supercells' structures, with our DFT code for their energies, our DFT code for the band edges and the permittivity, and pydefect 0.10.1 for the correction", "known_error": "This sort of defect wasn't checked systematically, but donors' levels deeper than 0.1 eV were 0.4 eV from measured ones on average, and anion vacancies' 0.6 eV; formation energies were 0.5 eV off for Schottky and Frenkel pairs, nearly all in halides, and a like calculation of neutral oxygen vacancies was 0.8 eV off. All those tests but the oxygen vacancies' had VASP's energies for the supercells, and not our DFT code's. The cells weren't relaxed again in our DFT code, which would usually change the energies only slightly. A capture's relaxation and emission peak are more sensitive to that."}, "notes": ["Charges from +4 to +2 were calculated, in a supercell of 48 atoms whose images lie 10.9 Å apart. There, at one mean-value k-point, away from Γ, VASP relaxed eleven defect structures with PBEsol, and then, with r²SCAN+rVV10, the best at each charge that the defect held. A relaxation stops, often at its first step in the second functional, once it is predicted to gain under 4 meV more in the first or 8 meV in the second, and that gain is counted. One that runs out of steps may have up to 50 meV left. The size correction (after Kumagai and Oba) uses a static permittivity of 13.7 to 18.7 by axis.", "Where Nb has a partly filled d or f shell, its levels are less sure, since r²SCAN misplaces such a shell.", "Each charge's spin was chosen at a k-point that splits degenerate levels, and in PBEsol unless another came close there, so a higher one may be the true one. Only the nearest neighbours are listed, so longer bonds may be left out. HSE06 often makes so wide a gap too narrow, by a few tenths of an eV or, in the widest, by over 2 eV, so levels may lie further from one edge or both than is given, and one just inside the true gap may be missed. The edges' error also passes into the formation energies of charged states, and of those with a shallow or localised carrier.", "The remaining notes are on the crystal's structure and ground state.", "The gap of a halide in r²SCAN+rVV10 is typically 25 to 35% too narrow, by our tests."], "caution": "Some of these results are doubtful; see the notes after them.", "values": {"host_band_gap_eV": 3.13, "stable_charges": [4, 3, 2, 1], "further_charges_may_be_stable": true, "transition_levels": [{"charges": "+4/+3", "above_valence_band_eV": null, "below_conduction_band_eV": null}, {"charges": "+3/+2", "above_valence_band_eV": null, "below_conduction_band_eV": null}, {"charges": "+2/+1", "above_valence_band_eV": null, "below_conduction_band_eV": null}], "formation_energy_with_fermi_level_at_valence_band_top_eV": {"+4": null, "+3": -6.89, "+2": -4.32, "+1": null}, "formation_energy_with_fermi_level_in_mid_gap_eV": null, "growth_for_these_energies": {"favours_the_defect": "most", "chemical_potentials_from_elements_at_0_K_eV": {"Nb": -2.58, "Li": -2.87}, "in_equilibrium_with": ["the phases into which the crystal would decompose, in its place", "solid LiCl from the Materials Project", "solid NbCl₅ from the Materials Project", "solid NbCl₄ from the Materials Project"]}, "opposite_growth": {"chemical_potentials_from_elements_at_0_K_eV": {"Nb": -3.47, "Li": -3.05}, "in_equilibrium_with": ["the phases into which the crystal would decompose, in its place", "Cl₂ gas at 1000 K and 1 bar", "solid LiCl from the Materials Project", "solid NbCl₅ from the Materials Project"], "adds_to_formation_energy_eV": 0.71}, "unpaired_electrons": {"+4": 0, "+3": 1, "+2": 2}}, "structure": {"cell": {"a": 6.137, "c": 16.871}, "sites": [["Li", "3a", 0, 0, 0], ["Nb", "3b", 0, 0, 0.5], ["Cl", "18f", 0, 0.3153, 0.5805]], "relaxed_in": "r²SCAN+rVV10", "starting_structure": "a calculated one from the Alexandria database"}, "ground_state": {"method": "r²SCAN+rVV10", "program": "our DFT code", "energy_above_hull_meV_per_atom": 21, "magnetic_order": "none"}, "notes_on_the_results": {"notes": ["The perfect crystal gains by a distortion that a defect or a carrier set off in another calculation, so it is probably unstable at 0 K, and these numbers are for the undistorted form.", "Aligned by the mean electrostatic potential, HSE06's valence-band top lies 0.51 eV below r²SCAN+rVV10's, and its conduction-band bottom 0.28 eV above r²SCAN+rVV10's, whose gap is 2.33 eV with the supercell's settings. Unless it is said below, a deep level stays put while those edges move, so its depth changes by that edge's shift.", "The formation energies and levels are from single points in our DFT code with r²SCAN+rVV10, at the same k-point, on the structures that VASP relaxed: the perfect cell's and the defect's at charges of +4, +3 and +2. The elements' energies are our DFT code's too, as the chemical potentials are. The structures, the spins, the orbitals that decide which states count, the band masses and the relaxation that follows a capture are VASP's. So are r²SCAN's own gap and band edges above, and the energy by which the perfect crystal traps a carrier, which therefore compares only roughly with the energies here.", "The level (+2/+1) isn't given: a further electron may well be held like the one before it, but this method can't show how deeply. It isn't known whether the defect can turn negative.", "At a charge of +4, it has 6 Cl at 2.39 Å, where Li had 6 Cl at 2.56 Å. At a charge of +3, with one unpaired electron and 84% of the atoms' spin on one Nb, it has 6 Cl at 2.43 to 2.47 Å, where Li had 6 Cl at 2.56 Å. At a charge of +2, with two unpaired electrons and 75% of the atoms' spin on one Nb, it has 6 Cl at 2.49 Å, where Li had 6 Cl at 2.56 Å.", "These energies put the crystal 21 meV per atom above its competing phases of other formulas, which is within the functional's error, so it is taken as level with them, which narrows the chemical potentials' range or fixes them.", "Whether a charge more negative than +1 is stable isn't known, since that turns on an energy that this method can't give.", "These numbers aren't settled, and are only for information. With the Fermi level at the valence-band top, the formation energy came out at −1.44 eV or less at a charge of +1 and 1.60 eV or less at 0. A bound isn't a run's energy, but that of the next charge with a weakly bound carrier added.", "Cl₂ is taken as no richer than at 1000 K and 1 bar, and all else is at 0 K. With the Fermi level near enough to the valence-band top its energy is below zero, so it would form until it had pushed the Fermi level back.", "At one or more charges, the potentials at the distant atoms, on which the correction for the supercell's size is aligned, disagree among themselves. So that correction is unusually uncertain there, and the values that it's likeliest to spoil aren't given."]}, "run_times": {"this_property": ["Our DFT code, r²SCAN single point, 2 runs (8 atoms): 3 s (4×4×4 k-mesh) and 5 s (6×6×6 k-mesh) on 4 vCPUs (Intel Xeon).", "Our DFT code, r²SCAN single point with band energies, 4 runs (8 atoms): from 4 s (4×4×4 k-mesh, bands at 26 k-points) to 5 s (4×4×4 k-mesh, bands at 30 k-points) on 4 vCPUs (Intel Xeon), summing to 18 s.", "Our DFT code, HSE06 single point with band energies (8 atoms, 4×4×4 k-mesh, bands at 3 k-points): 22 s on 16 vCPUs (AMD EPYC).", "Our DFT code, r²SCAN DFPT Γ-point phonons, permittivity and Born charges with their ground state (8 atoms, 98 k-points, further k-points of its own for the field's response): 18 s on 16 vCPUs (AMD EPYC).", "pydefect, finite-size charge corrections, 16 runs: 2 to 3 s each on 4 vCPUs (AMD EPYC), summing to 38 s.", "Our DFT code, r²SCAN+rVV10 single point, 4 runs (48 atoms, 1 k-point): from 25 s to 89 s (spin-polarised, charged cell) on 4 vCPUs (Intel Xeon), summing to 3.1 min.", "Our DFT code, r²SCAN+rVV10 single point with band energies (8 atoms, 100 k-points, bands at 4 k-points): 10 s on 4 vCPUs (Intel Xeon).", "Its runs, timed or not, include those on the perfect crystal, and any on an element, but not those behind its hull of competing phases."]}}